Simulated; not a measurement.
{"formula": "PbTeO3", "space_group": "P4_1", "property": "point defect", "of": {"defect": "O vacancy", "site": ["O", "4a", 0.1215, 0.4773, 0.5976]}, "method": {"name": "r²SCAN supercell at one k-point, searched from several starting structures in PBEsol, corrected for its size, and set against HSE06's band edges", "program": "VASP 6.6.1, with our DFT code for the band edges and the permittivity, and pydefect 0.10.1 for the correction", "known_error": "Seven anion vacancies' levels were 0.6 eV from measured ones on average; formation energies were 0.5 eV off for Schottky and Frenkel pairs, nearly all in halides, and a like calculation of neutral oxygen vacancies was 0.8 eV off."}, "notes": ["Charges from +2 to −2 were calculated, in a supercell of 80 atoms whose images lie 10.7 Å apart. There, at one mean-value k-point, away from Γ, VASP relaxed twelve defect structures with PBEsol, and then, with r²SCAN, the best at each charge that the defect held. A relaxation stops, often at its first step in the second functional, once it is predicted to gain under 4 meV more in the first or 8 meV in the second, and that gain is counted. One that runs out of steps may have up to 50 meV left. The size correction (after Kumagai and Oba) uses a static permittivity of 22 to 28 by axis. Of three sites it is on the one that is lowest at a charge of +2, by 0.03 and 0.10 eV in PBEsol. Its other charges were started only there, and on another site its levels may differ.", "Only the nearest neighbours are listed, so longer bonds may be left out. In such a compound of Pb, HSE06's gap may be too wide as well as too narrow, and the levels' depths err with it. The edges' error also passes into the formation energies of charged states, and of those with a shallow or localised carrier.", "The remaining notes are on the crystal's structure and ground state.", "The gap in r²SCAN is typically 20 to 30% too narrow, by our tests.", "With spin–orbit coupling a gap in r²SCAN is usually too narrow, so it needn't be nearer the real one than the gap without."], "structure": {"cell": {"a": 5.363, "c": 11.998}, "sites": [["Pb", "4a", 0.2442, 0.2441, 0], ["Te", "4a", 0.2497, 0.2562, 0.4913], ["O", "4a", 0.018, 0.6143, 0.3387], ["O", "4a", 0.0634, 0.8801, 0.9521], ["O", "4a", 0.1215, 0.4773, 0.5976]], "relaxed_in": "r²SCAN", "starting_structure": "a calculated one from the Materials Project"}, "values": {"host_band_gap_eV": 3.82, "stable_charges": [2, 0, -2], "transition_levels": [{"charges": "+2/0", "above_valence_band_eV": 2.17, "below_conduction_band_eV": 1.65}, {"charges": "0/-2", "above_valence_band_eV": 2.9, "below_conduction_band_eV": 0.92}], "formation_energy_with_fermi_level_at_valence_band_top_eV": {"+2": -3.32, "+1": -0.79, "0": 1.03, "-1": 4.45, "-2": 6.84}, "formation_energy_with_fermi_level_in_mid_gap_eV": 0.5, "growth_for_these_energies": {"favours_the_defect": "most", "chemical_potentials_from_elements_at_0_K_eV": {"O": -1.69}, "in_equilibrium_with": ["solid PbTe from the Materials Project"]}, "opposite_growth": {"chemical_potentials_from_elements_at_0_K_eV": {"O": -1.25}, "in_equilibrium_with": ["solid Pb₂Te₃O₈ from the Materials Project", "solid Pb₂TeO₅ from the Materials Project"], "adds_to_formation_energy_eV": 0.44}, "capture_of_a_carrier": {"charge_before": 1, "captures": "electron", "zero_phonon_line_eV": 1.99, "relaxation_energy_eV": 0.73, "mean_phonon_energy_meV": 52, "huang_rhys_factor": null, "classical_barrier_to_nonradiative_capture_eV": 0.55, "emission_peak_if_radiative_eV": 1.27, "emission_width_at_300_K_eV": 0.52}}, "ground_state": {"method": "r²SCAN", "program": "our DFT code", "energy_above_hull_meV_per_atom": 0, "magnetic_order": "none"}, "notes_on_the_results": {"notes": ["Aligned by the mean electrostatic potential, HSE06's valence-band top lies 0.46 eV below r²SCAN's, and its conduction-band bottom 0.20 eV above r²SCAN's, whose gap is 3.16 eV with the supercell's settings. These values leave out spin–orbit coupling, which narrows the ground state's gap by 0.19 eV. Unless it is said below, a deep level stays put while those edges move, so its depth changes by that edge's shift.", "The level (+2/0) takes more than one electron at once (negative U), and there the charge +1 lies 0.35 eV higher. The level (0/−2) takes more than one electron at once (negative U), and there the charge −1 lies 0.51 eV higher.", "At a charge of +2, its nearest Te (at first 1.87 Å away) moves about 0.6 Å outwards. At a charge of 0, its nearest Te (at first 1.87 Å away) moves about 0.25 Å inwards. At a charge of −2, one O atom nearby moves 1.8 Å, and then has 1 Te at 2.06 Å and 2 Pb at 2.39 to 2.46 Å.", "At a charge of +1 the defect can capture an electron from the conduction-band bottom, which frees 1.99 eV. The atoms then move, by 4.8 amu^½ Å in mass-weighted distance, and give 0.73 eV to phonons, so the emission peaks at 1.27 eV. Of that relaxation, 0.26 eV is the correction for the cell's size, mostly for the ions' polarisation beyond it. The motion and its forces are only those within the cell. By the forces that set off that motion, the phonons' mean energy is 52 meV, and so the Huang–Rhys factor is 14. That makes the band 0.46 eV wide at half its height in the cold, and 0.52 eV at 300 K. The two states' parabolas cross 0.55 eV up, which is the classical barrier to capture without light. Any error in HSE06's gap passes into these energies. This capture is at the level (+1/0), 1.83 eV above the valence-band top and 1.99 eV below the conduction-band bottom. That isn't among the levels above, since the state at a charge of +1 misses being stable by 0.35 eV where it comes nearest. In that state, with one unpaired electron and 49% of the atoms' spin on one Te, its nearest Te (at first 1.87 Å away) moves about 0.05 Å inwards. Stiff modes rule the phonons' mean energy, and far softer ones the atoms' motion, so that Huang–Rhys factor can't be trusted. The electron is taken from its band's edge, though by this method it first traps itself in this crystal, by 0.45 eV, which would lower the zero-phonon line by as much. In our tests in GaN, this method's emission peaks were 0.15 to 0.9 eV too low.", "O₂ is taken as no richer than at 1000 K and 1 bar, and all else is at 0 K. With the Fermi level less than 1.66 eV above the valence-band top, or less than 0.40 eV below the conduction-band bottom, its energy is below zero, so it would form until it had pushed the Fermi level back."]}, "run_times": {"this_property": ["Our DFT code, r²SCAN single point (20 atoms, 36 k-points): 16 s on 4 vCPUs (Intel Xeon 6975P-C).", "Our DFT code, HSE06 single point with band energies (20 atoms, 16 k-points, bands at 3 k-points): 86 s on 16 vCPUs (Intel Xeon).", "Our DFT code, r²SCAN single point with band energies (20 atoms, 64 k-points, bands at 4 k-points): 12 s on 4 vCPUs (AMD EPYC 9R45).", "Our DFT code, r²SCAN DFPT Γ-point phonons, permittivity and Born charges with their ground state (20 atoms, 36 k-points, further k-points of its own for the field's response): 4.5 min on 4 vCPUs (Intel Xeon Platinum 8375C).", "pydefect, finite-size charge corrections, 15 runs: 2 to 4 s each on 4 vCPUs, summing to 37 s.", "Its runs, timed or not, include those on the perfect crystal, and any on an element, but not those behind its hull of competing phases."]}}